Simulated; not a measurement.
{"formula": "ErTl", "space_group": "Pm-3m", "property": "optical response and colour of a metal", "method": {"name": "r²SCAN", "program": "our DFT code", "known_error": "In our tests on 21 metals, its reflectance near 633 nm missed the measured one by 4 percentage points in the median, but by 19 to 28 in copper, TiN and AuAl₂, and in an earlier test by 38 in VN."}, "notes": ["The spectrum is that of independent particles, without local fields or spin–orbit coupling. The free electrons' damping isn't calculated, but taken as 0.1 eV. The transitions between bands are smeared by 0.1 eV, and their lifetimes, which would smooth peaks and dips, are left out.", "A reflectance is a flat surface's at normal incidence, and the colour is that of its mirror reflection in daylight. They and ε are means over polarisations. The film is free-standing and has that mean ε, and the sunlight is AM1.5G. The sphere is far smaller than the wavelength, and a value for a range is a mean over photon energy. The dip is the lowest clear local minimum from 390 to 750 nm, and its place is only rough.", "The 4f electrons of Er are held in the core, so every transition from or to them is missing.", "The lowest plasmon is taken as the first energy at which ε₁ rises through zero with an ε₂ under 2, or under 5 if that zero is sharp. The strongest peak of energy loss can lie far higher. Over 8 eV ε₁ often grazes zero, so the plasmon can be many eV wide, and another zero could have counted. Its energy hasn't been tested against measurement.", "The remaining notes are on the crystal's structure and ground state.", "A real form can lie above another if it is made at high pressure or temperature. DFT can also misrank two forms, as r²SCAN puts rutile above anatase, and hcp Co above bcc.", "Er is calculated as trivalent, with its 4f electrons held in the core, so their moment and levels are left out. Its PAW file is pslibrary's, regenerated with an added f projector that was set by agreement with VASP.", "The ground state's values with spin–orbit coupling are our DFT code's without it, plus the changes that VASP finds in r²SCAN, since our DFT code can't add it with our PAW files that hold 4f electrons in the core."], "values": {"unscreened_plasma_energy_of_free_electrons_eV": 4.87, "lowest_plasmon_eV": 11.25, "interband_onset_eV": null, "reflectance_percent": {"450 nm": 66, "550 nm": 63, "633 nm": 62, "650 nm": 61}, "permittivity_at_633_nm": {"ε1": -5.2, "ε2": 26}, "dip_in_reflectance": {"wavelength_nm": 720, "reflectance_percent": 60}, "interband_ε2": {"0.5 eV": 17, "0.75 eV": 35, "1 eV": 48, "1.25 eV": 38, "1.5 eV": 28, "2 eV": 25, "3 eV": 9.9, "5 eV": 6.1}, "plasmonic_quality_−ε1/ε2_at_633_nm": 0.2, "colour_CIELAB": {"L*": 84, "a*": -1, "b*": -2, "C*": 2}, "sunlight_absorbed_by_an_opaque_piece_percent": 36, "daylight_through_a_10_nm_film_percent": 18, "absorption_of_a_small_sphere_in_water_um2_per_um3": {"400 to 700 nm": 15, "700 to 1350 nm": 4.3}, "mean_interband_ε2_from_800_to_2500_nm": 36}, "structure": {"cell": {"a": 3.739}, "sites": [["Er", "1a", 0, 0, 0], ["Tl", "1b", 0.5, 0.5, 0.5]], "relaxed_in": "r²SCAN", "starting_structure": "a measured one from the Crystallography Open Database"}, "ground_state": {"method": "r²SCAN", "program": "our DFT code", "energy_above_hull_meV_per_atom": 21, "magnetic_order_without_4f_moments": "none"}, "notes_on_the_results": {"notes": ["The mean ε₁ first rises through zero at 0.70 eV, but with an ε₂ of 39 that is too damped to count as a plasmon. The lowest zero that is sharp, or has little loss, is the plasmon at 11.25 eV.", "Up to 8 eV, the mean ε₂ of the transitions between bands has local peaks of 48 at 1.0 eV and 8.5 at 5.3 eV. It is already over 1 at 0.3 eV, the lowest energy that is looked at, so no onset is given. A clear window, in which it stays under 1 just above the plasmon, is looked for only where the plasmon lies under 5 eV.", "Between 0.5 and 5 eV, a small sphere of it in water absorbs with its most prominent peak at 4.76 eV, where its cross-section for each volume is 78 μm² per μm³ and ε is −0.99 + 5.3i. The sphere's plasmon needs ε₁ near −3.5 and a small ε₂.", "The remaining notes are on the crystal's structure and ground state.", "The crystal lies 21 meV per atom above another structure of this formula, one built by analogy with a form of ErGa, in space group Cmcm."]}, "run_times": {"this_property": ["Our DFT code, r²SCAN single point with independent-particle optics (2 atoms, 1,024 k-points, 21 empty bands): 14 s on 4 vCPUs (AMD EPYC)."]}}